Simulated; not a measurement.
{"formula": "CaGa2As2", "space_group": "R-3m", "property": "lattice thermal conductivity", "of": {"temperature_K": 600}, "method": {"name": "the phonons' Boltzmann equation with three-phonon, four-phonon and isotope scattering, and wave-like tunnelling between branches, on forces from r²SCAN", "program": "The DFT code, phono3py 4.13 and FourPhonon 1.3, with our own scripts for the force constants", "known_error": "In our test of r²SCAN near 300 K on 44 crystals that are bonded in three dimensions, it lay typically 13% above single crystals' measured values and 50% above polycrystals', and one in ten was off by a factor of 2."}, "notes": ["The crystal is taken as perfectly ordered, and any mixing of its elements on one kind of site, as in a solid solution, would usually lower the conductivity, and greatly if their masses differ widely.", "The conductivity is a mean over directions, for the perfect lattice as it is at 0 K, whether or not that survives to this temperature.", "The force constants were fitted to the forces in 114 randomly displaced supercells, without the long-range forces of Born charges, for which the crystal's gap in r²SCAN is too narrow.", "The strongest bonds set the cubic forces' share, which says little of a loosely held atom.", "The carriers' medians are weighted by the heat that each mode carries, and that of the free path needn't be the product of the other two. These medians follow whichever modes still carry the heat, so more scattering can raise them.", "Branches are counted from the lowest at each wavevector.", "The phonons' mesh has 2,601 wavevectors, and a listed mode's share of the heat is that of all its equivalent wavevectors together. The modes nearest Γ also stand for the longer waves that the mesh misses, so their shares, and those of the lowest frequencies, depend on the mesh.", "Tunnelling between branches is in the conductivity, and is left out of the shares of the heat and of the medians.", "The grains' walls are taken to scatter every phonon. The values by axis within one grain have the bulk crystal's tunnelling.", "Wavevectors q are in the reciprocal axes of the conventional cell."], "caution": "The crystal's structure or ground state is in some doubt; see the notes after the results.", "values": {"conductivity_W_per_m_K": 3.8, "conductivity_by_axis_W_per_m_K": {"a": 4.0, "b": 4.0, "c": 3.4}, "isotopically_pure_conductivity_W_per_m_K": 3.8, "conductivity_in_100_nm_grains_W_per_m_K": 3.0, "conductivity_by_axis_within_one_100_nm_grain_W_per_m_K": {"a": 3.2, "b": 3.2, "c": 2.5}, "frequency_below_which_heat_is_carried_in_100_nm_grains_cm-1": {"50%": 74, "90%": 156}, "percent_of_heat_by_the_lowest_three_branches_in_100_nm_grains": 65, "lattice_thermal_diffusivity_mm2_per_s": 2.1, "isochoric_heat_capacity_MJ_per_m3_K": 1.78, "heat_carriers": {"median_free_path_nm": 14, "median_speed_km_per_s": 2.3, "median_lifetime_ps": 5.7, "percent_of_heat_capacity_that_carries_half_the_heat": 3.1}, "frequency_below_which_heat_is_carried_cm-1": {"50%": 66, "90%": 140}, "percent_of_heat_by_frequency_cm-1": {"0 to 20": 8, "20 to 40": 20, "40 to 60": 17, "60 to 80": 20, "80 to 100": 15, "100 to 120": 8, "120 to 140": 4, "140 to 160": 3, "160 to 180": 3, "over 180": 4}, "percent_of_heat_by_branch": {"1": 29, "2": 24, "3": 18, "4": 7, "5": 9, "6": 3, "7 to 15": 9}, "modes_that_carry_the_most_heat": [{"branch": 2, "at": "q = (1/17, 0, 1/3)", "equivalent_wavevectors": 6, "frequency_cm-1": 19, "speed_km_per_s": 2.7, "lifetime_ps": 89, "percent_of_heat": 2.4}, {"branch": 3, "at": "q = (0, 1/17, 1/3)", "equivalent_wavevectors": 6, "frequency_cm-1": 33, "speed_km_per_s": 4.5, "lifetime_ps": 31, "percent_of_heat": 2.3}, {"branch": 3, "at": "q = (1/17, 0, 0)", "equivalent_wavevectors": 6, "frequency_cm-1": 30, "speed_km_per_s": 5.3, "lifetime_ps": 17, "percent_of_heat": 2.2}, {"branch": 1, "at": "q = (1/17, 0, 1/3)", "equivalent_wavevectors": 6, "frequency_cm-1": 18, "speed_km_per_s": 2.5, "lifetime_ps": 97, "percent_of_heat": 2.2}, {"branch": 3, "at": "q = (0, 0, 1/3)", "equivalent_wavevectors": 2, "frequency_cm-1": 21, "speed_km_per_s": 4.7, "lifetime_ps": 56, "percent_of_heat": 1.5}, {"branch": 1, "at": "q = (1/17, 0, 0)", "equivalent_wavevectors": 6, "frequency_cm-1": 16, "speed_km_per_s": 2.9, "lifetime_ps": 34, "percent_of_heat": 1.3}, {"branch": 2, "at": "q = (1/17, 0, 0)", "equivalent_wavevectors": 6, "frequency_cm-1": 18, "speed_km_per_s": 3.3, "lifetime_ps": 25, "percent_of_heat": 1.2}, {"branch": 1, "at": "q = (1/17, 1/17, 0)", "equivalent_wavevectors": 6, "frequency_cm-1": 24, "speed_km_per_s": 2.4, "lifetime_ps": 58, "percent_of_heat": 1.1}], "heat_capacity_weighted_anharmonic_linewidth_percent_of_frequency": 2.4, "cubic_forces_at_classical_thermal_displacements_percent_of_harmonic": 27, "four_phonon_percent_of_heat_carrying_phonons_scattering": 12, "tunnelling_percent_of_conductivity": 5}, "structure": {"cell": {"a": 3.987, "c": 24.966}, "sites": [["Ca", "3a", 0, 0, 0], ["Ga", "6c", 0, 0, 0.4513], ["As", "6c", 0, 0, 0.2564]], "relaxed_in": "r²SCAN", "starting_structure": "a calculated one from the Materials Project"}, "ground_state": {"method": "r²SCAN", "program": "dft", "energy_above_hull_meV_per_atom": 0, "magnetic_order": "none"}, "notes_on_the_results": {"notes": ["The conductivity would be 15% higher without four-phonon scattering, and 1% lower in the relaxation-time approximation.", "Our own correction for the longest sound waves, which phono3py's mesh samples poorly, gives 6% of the conductivity.", "Tunnelling isn't calculated again for the mean values without four-phonon scattering, with one isotope of each element and in grains, but is held at 0.18 W/(m K).", "By the fitted force constants, the lowest optical mode at Γ is 76 cm⁻¹, moving the atoms mostly perpendicular to c, with 59% of its kinetic energy on Ga and 41% on As; and the lowest mode of the waves that double the cell, at q = (0, 0, 3/2), is 51 cm⁻¹, moving the atoms mostly perpendicular to c, with 43% of its kinetic energy on As, 42% on Ga and 15% on Ca.", "A separate calculation of its harmonic spectrum, by frozen waves, found no imaginary mode at its own wavevectors.", "The remaining notes are on the crystal's structure and ground state.", "In r²SCAN, a gap as narrow as this crystal's is often half the real one, or less."]}, "run_times": {"this_property": ["Drawing of randomly displaced supercells: 1 s on 4 vCPUs (Intel Xeon).", "r²SCAN single point, 110 runs: from 10 s (20 atoms, 36 k-points) to 35 s (30 atoms, 72 k-points) on 16 vCPUs (AMD EPYC), summing to 32 min.", "r²SCAN single point, 8 runs (20 atoms, 3×3×3 k-mesh): 16 to 30 s each on 4 vCPUs (AMD EPYC), summing to 3.5 min.", "phono3py and FourPhonon, phonon Boltzmann transport with three-phonon scattering and randomly sampled four-phonon processes, after a fit of force constants to given forces (5 atoms, 2,601 three-phonon q-points): 2.5 min on 16 vCPUs (Intel Xeon).", "Together these used 9.4 vCPU-hours."]}}